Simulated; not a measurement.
{"formula": "CsLiMnS2", "space_group": "I-4m2", "property": "Bader charges", "method": {"name": "r²SCAN, with Bader's analysis of the density", "program": "our DFT code", "known_error": "In our tests on over 100 crystals, our DFT code's and VASP's mean charges of an element differed by 0.01 e in the median, and by about 0.3 e at most, in perchlorates, where our DFT code's match a calculation with all the electrons."}, "notes": ["A Bader charge is not an oxidation state: in a salt it's usually smaller, and in an alloy it also counts how the atoms share the space.", "Our own script averages the atoms' charges, and gives any maximum of the density on a bond between two like atoms of a non-metal or metalloid to those atoms.", "The remaining notes are on the crystal's structure and ground state.", "r²SCAN can choose the wrong magnetic order, or give one to a crystal that really has none."], "caution": "The crystal's structure or ground state is in some doubt; see the notes after the results.", "values": {"mean_charges_e": {"Cs": 0.81, "Li": 0.87, "Mn": 1.12, "S": -1.4}, "mean_basin_volumes_Å3": {"Cs": 36.0, "Li": 3.3, "Mn": 14.0, "S": 33.4}}, "structure": {"cell": {"a": 4.132, "c": 14.076}, "sites": [["Cs", "2a", 0, 0, 0], ["Li", "2c", 0, 0.5, 0.25], ["Mn", "2d", 0, 0.5, 0.75], ["S", "4e", 0, 0, 0.3405]], "relaxed_in": "r²SCAN", "starting_structure": "a calculated one from the Materials Project"}, "ground_state": {"method": "r²SCAN", "program": "our DFT code", "energy_above_hull_meV_per_atom": 0, "magnetic_order": "antiferromagnetic"}, "notes_on_the_results": {"notes": ["The remaining notes are on the crystal's structure and ground state.", "Without a U, the gap in r²SCAN of a compound with moments on an open d shell can be several times too narrow."]}, "run_times": {"this_property": ["Our DFT code, r²SCAN single point with Bader charges (10 atoms, 160 k-points, spin-polarised): 68 s on 4 vCPUs (Intel Xeon)."]}}